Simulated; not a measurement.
{"series": "The residual resistivity of Cu (fcc) with W on sites of Cu", "what_changes": "their number", "about": "These values are gathered from the members' own records, and the series may have further members that aren't given here. A pair of members is compared in the methods that have both. The methods disagree on it if two put it in opposite orders, each by more than any stated margin, and it's otherwise too close to tell if one is within that margin. Signs are counted likewise. A percentage is null where the mean size is within the margin. Agreement between methods doesn't show that they're right.", "quantities": [{"quantity": "the residual resistivity, in µΩ·cm", "methods_and_checks": ["The Kubo–Greenwood formula on plane-wave DFT in VASP, with our own extrapolation from an added scattering rate η to none, in three random supercells of about 200 sites, with their atoms at rest after relaxations by a learned potential and then PBEsol. The cells' scatter leaves a value unsure by several per cent or more, in all the methods alike, so close members' order is unsure. We didn't calculate whether a crystal would hold so much disorder. We compared about 680 of our results with about 3 defects for each 100 sites, in PBEsol, with the dilute limit by another method and program, which they needn't match exactly. In hosts with ample carriers, about 530 defects with no spin gave a median of 0.99 times that limit, with four fifths between 0.78 and 1.22 times, and all between 0.3 and 2.5. Another 70 weak scatterers, whose limit is under 5 µΩ·cm, gave 0.8 to 2.3 times, and 34 that were run with spin 0.2 to 1.9. In semimetals and other hosts with few carriers, 46 gave 0.1 to 3.3 times. That leaves out the cases that we call unresolved and ten whose guests lay in another place, and no larger amount was compared. The functionals share these errors, so their spread is no bound on them. This method narrowly passed its lab check on crystals. r²SCAN (or PBEsol, for three with moments) was off by a factor of 1.32 on average, where our limit for passing is 1.35, against the measured residual resistivities of 21 crystals with 2 to 26% of vacancies or solutes. It gave 0.6 to 1.3 times the measured value, but 3.5 times for one nitride whose perfect crystal is unstable. It put in the right order all ten pairs that differ only in amount, and whose measured values differ by over 20%. None had interstitials or exchanged atoms, and none was of NiAl, TiN, Ru, Mo, Rh or Ir."], "members": [{"member": "2.9 for each 100 of all its sites", "note": "In r²SCAN, PBEsol and LDA the cells differ so much that the value is over 15% unsure.", "r²SCAN": 41.0, "PBEsol": 41.4, "LDA": 41.6}, {"member": "5.8 for each 100 of all its sites", "r²SCAN": 91.9, "PBEsol": 92.0, "LDA": 91.9}, {"member": "12.0 for each 100 of all its sites", "r²SCAN": 138.0, "PBEsol": 136.0, "LDA": 135.0}], "agreement": {"margin": 2.0, "all methods": {"on_each_member's_sign": {"agree": 3, "disagree": 0}, "on_each_pair's_order": {"agree": 3, "disagree": 0}}, "PBEsol against r²SCAN": {"on_each_member's_sign": {"agree": 3, "disagree": 0}, "on_each_pair's_order": {"agree": 3, "disagree": 0}, "mean_difference": -0.5, "mean_absolute_difference_as_percent_of_the_mean_size": 0.9, "mean_absolute_difference_in_changes_between_members_as_percent_of_their_mean_size": 2.5}, "LDA against r²SCAN": {"on_each_member's_sign": {"agree": 3, "disagree": 0}, "on_each_pair's_order": {"agree": 3, "disagree": 0}, "mean_difference": -0.8, "mean_absolute_difference_as_percent_of_the_mean_size": 1.3, "mean_absolute_difference_in_changes_between_members_as_percent_of_their_mean_size": 3.7}}}]}